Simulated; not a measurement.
{"formula": "CeFe4P12", "space_group": "Im-3", "property": "relaxed structure and ground state", "method": {"name": "rev-vdW-DF2", "program": "VASP 6.6.1", "in_general": "The crystal is relaxed with density functional theory in VASP, a plane-wave PAW code, using rev-vdW-DF2, a nonlocal van der Waals functional, with spin. DFT starts from a learned potential's guess (PET-MAD or PET-OMat) where that lies near the starting structure, and from the starting structure too where the guess goes far. A few collinear magnetic orders are tried wherever a moment survives, and the relaxation keeps the starting symmetry unless such an order lowers it. All this is at 0 K, for perfectly ordered crystals, without zero-point energy, spin–orbit coupling or a Hubbard U. VASP gives the energies, forces and stresses, and our own optimiser moves the atoms and the cell, with the stress corrected for the finite cutoff."}, "notes": ["Ce's 4f electrons are in the valence. Functionals often place such levels poorly, and we haven't tested rev-vdW-DF2 on them."], "structure": {"cell": {"a": 7.775}, "sites": [["Ce", "2a", 0, 0, 0], ["Fe", "8c", 0.25, 0.25, 0.25], ["P", "24g", 0, 0.1518, 0.3503]], "relaxed_in": "rev-vdW-DF2", "starting_structure": "a calculated one from the Materials Project", "before_relaxation": {"space_group": "Im-3", "cell": {"a": 7.751}, "sites": [["Ce", "2a", 0, 0, 0], ["Fe", "8c", 0.25, 0.25, 0.25], ["P", "24g", 0, 0.1509, 0.3515]]}}, "values": {"volume_Å3_per_atom": 13.82, "density_g_per_cm3": 5.2, "formation_energy_eV_per_atom": -0.717, "band_gap_eV": 0.46, "least_direct_gap_eV": 0.52, "magnetic_order": "none"}, "notes_on_the_results": {"notes": ["Relaxed CeFe₄P₁₂: space group Im-3, 17 atoms in the primitive cell, 13.82 Å³ per atom, 5.20 g/cm³", "Neighbours: Ce has 12 P at 2.97 Å and 8 Fe at 3.37 Å [distorted CeP₁₂ icosahedron]. Fe has 6 P at 2.23 Å and 2 Ce at 3.37 Å [FeP₆ octahedron, angles 83 to 97°]. P has 2 Fe at 2.23 Å, 2 P at 2.33 and 2.36 Å and 1 Ce at 2.97 Å. The shortest Fe–Fe distance is 3.89 Å.", "Formation energy: −0.717 eV per atom, from fcc Ce (space group Fm-3m), ferromagnetic bcc Fe (space group Im-3m) and black P (space group Cmce; measured enthalpies usually start from red P or else from white P, which lies higher).", "Magnetism: no moments. No lower state came from starting with parallel or opposed spins.", "Band gap (rev-vdW-DF2): 0.46 eV, indirect, from Γ to N. The least direct gap is 0.52 eV, at Γ."]}, "run_times": {"this_calculation": ["VASP, rev-vdW-DF2 single point, 9 runs: from 2.5 min (17 atoms, 32 k-points, light settings) to 73 min (34 atoms, 54 k-points, spin-polarised, light settings) on 32 vCPUs, summing to 2.7 h.", "The learned potential PET-OMat, finite-difference Hessian to precondition DFT's relaxation (17 atoms): 10 s on 4 vCPUs (Intel Xeon).", "VASP, rev-vdW-DF2 relaxation (17 atoms, 4×4×4 k-mesh, 3 steps): 11 min on 32 vCPUs (Intel Xeon).", "VASP, rev-vdW-DF2 single point with band energies (17 atoms, 5×5×5 k-mesh, bands at 45 k-points): 7.9 min on 32 vCPUs (Intel Xeon).", "Together these used 97 vCPU-hours."]}}